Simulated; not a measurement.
{"formula": "Ba2UPuS6", "space_group": "P2_1/c", "property": "magnetic ground state among collinear orders", "method": {"name": "r²SCAN+rVV10", "program": "dft", "known_error": "On compounds of Ce, Yb and the actinides in our tests, it told rightly whether a magnet has a net moment or is an antiferromagnet in 29 of 41, and gave moments to 30 of 43 that have no magnetic order."}, "notes": ["The moments are spins alone, and a site's is that within a sphere whose radius is about 0.4 of its atom's shortest bond.", "A label such as S1 counts that element's sites, in the structure's order.", "The values with spin–orbit coupling rest on a further run, with no atom moved and the spins started along c. All the others leave it out. A small change in an actinide's spin doesn't show that the coupling matters little.", "A partly filled 5f shell has several states in r²SCAN, and a calculation can end in one that is up to 0.1 eV per atom above the lowest, with another gap and another ranking of the magnetic orders.", "The moments on uranium and plutonium are the spins alone, without the orbital moment, which opposes the spin and is usually as large or larger. The real moments on uranium and plutonium, and their order, may be quite different, or they may vanish. With five 5f electrons plutonium's real moment is about 1 μB at most, and with six it is zero, so a larger spin here doesn't mean a larger real moment.", "r²SCAN puts the filled 5f levels of uranium and plutonium too high and the empty ones too low, so the real gap may be much wider than r²SCAN's.", "The ground state's two gaps alone don't show whether spin–orbit coupling has inverted the bands.", "With spin–orbit coupling a gap in r²SCAN+rVV10 is usually too narrow, unless the bands are inverted, so it needn't be nearer the real one than the gap without."], "caution": "Some of these results are doubtful; see the notes after them.", "structure": {"cell": {"a": 7.17, "b": 7.483, "c": 12.58, "beta": 124.65}, "sites": [["Ba", "4e", 0.2318, 0.0629, 0.7499], ["U", "2a", 0, 0, 0], ["Pu", "2d", 0.5, 0, 0.5], ["S", "4e", 0.1463, 0.2089, 0.4523], ["S", "4e", 0.2502, 0.6958, 0.4555], ["S", "4e", 0.3317, 0.0223, 0.2437]], "relaxed_in": "r²SCAN+rVV10", "starting_structure": "a calculated one from the Alexandria database"}, "values": {"magnetic_order": "ferromagnetic", "kind_of_order_is_decided_in_this_method": true, "net_moment_μB_per_formula_unit": 6.0, "magnetisation_T": 0.25, "site_moments_μB": {"U": 1.27, "Pu": 4.59, "S1": -0.06, "S2": -0.07, "S3": -0.07}, "with_spin_orbit": {"sizes_of_spin_moments_μB": {"U": 1.19, "Pu": 4.38}, "net_spin_moment_μB_per_formula_unit": 5.76}, "without_it_on_the_same_k_points": {"sizes_of_spin_moments_μB": {"U": 1.27, "Pu": 4.59}, "net_spin_moment_μB_per_formula_unit": 6.0}, "list_of_orders": [{"order": "parallel spins", "energy_meV_per_magnetic_atom": 0}, {"order": "spins opposed in 1/3 of the Pu–U pairs at 5.18 Å, all of the U–U pairs at 7.17 Å and all at 7.48 Å", "energy_meV_per_magnetic_atom": 3.4}, {"order": "spins opposed in 1/3 of the Pu–U pairs at 5.18 Å, all of the U–U pairs at 7.17 Å and none at 7.48 Å", "energy_meV_per_magnetic_atom": 4.5}, {"order": "Pu opposed to U (spins opposed in all of the Pu–U pairs at 5.18 Å, none of the U–U pairs at 7.17 Å and none at 7.48 Å)", "energy_meV_per_magnetic_atom": 25}]}, "ground_state": {"method": "r²SCAN+rVV10", "program": "dft", "energy_above_hull_meV_per_atom": 0}, "notes_on_the_results": {"notes": ["By their coarse meshes of k-points, the list's energies can be several meV off.", "The pairs that S bridges at over 140° are Pu–S–U at 5.18 Å (150 to 152°).", "This is the lowest state found from 16 collinear starts. The list's distances and energies, per U or Pu atom, are from rougher runs with fewer k-points, on the structure relaxed from parallel spins. With the two compared states relaxed and with the full k-points, the best other state lies 3.2 meV per U or Pu atom higher. The list leaves out further states, from +6.3 up."]}}